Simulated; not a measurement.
{"formula": "GeF3", "space_group": "Fm-3m", "property": "Seebeck coefficient against doping and temperature", "of": {"carriers": "holes"}, "method": {"name": "Boltzmann equation at a constant relaxation time, on r²SCAN's bands with spin–orbit coupling", "program": "The DFT code and BoltzTraP2 26.3.1", "known_error": "In our only tests with gaps over 1 eV in r²SCAN, on three oxides and TiCoSb, whose gaps reach 2.2 eV, it fell short of all 14 measured coefficients, typically by a third."}, "notes": ["BoltzTraP2 interpolated the bands from 159 k-points that symmetry leaves distinct, and misses further points near the edges by about 1 meV.", "Each mass is that of one parabolic band with as many holes and the same conductivity or Seebeck coefficient.", "While one sign of carrier conducts, the coefficient depends on how the relaxation time changes with energy, and not on its length. The second set of values has scattering in proportion to the density of states, which in doped crystals missed measurements by more, nearly always falling short, and sometimes had the wrong sign.", "Doping only moves the Fermi level in the static crystal's bands, which is crude at 10²¹ per cm³. Phonon drag and polarons are left out, and whether the crystal can be so doped or so heated isn't calculated.", "The remaining notes are on the crystal's structure and ground state.", "The gap of a halide in r²SCAN is typically 25 to 35% too narrow, by our tests."], "caution": "Some of these results are doubtful; see the notes after them.", "values": {"net_doping_per_cm3": [1e+18, 1e+19, 1e+20, 1e+21], "seebeck_coefficient_microvolt_per_K": {"300 K": [717, 518, 320, 121], "600 K": [766, 567, 368, 167], "900 K": [791, 592, 394, 192]}, "seebeck_coefficient_with_scattering_by_density_of_states_microvolt_per_K": {"300 K": [719, 521, 324, 132], "600 K": [778, 579, 381, 181], "900 K": [806, 607, 409, 208]}, "conductivity_over_relaxation_time_1e18_per_ohm_m_s": {"300 K": [0.021, 0.21, 2.1, 20], "600 K": [0.02, 0.2, 2.0, 20], "900 K": [0.019, 0.19, 1.9, 19]}, "fermi_level_below_the_valence_band_top_eV": {"300 K": [-0.16, -0.1, -0.04, 0.04], "600 K": [-0.36, -0.24, -0.12, 0.02], "900 K": [-0.57, -0.39, -0.21, -0.01]}, "conductivity_mass_in_electron_masses": {"300 K": [1.4, 1.4, 1.4, 1.4], "600 K": [1.4, 1.4, 1.4, 1.4], "900 K": [1.5, 1.5, 1.5, 1.5]}, "seebeck_mass_in_electron_masses": {"300 K": [5.6, 5.6, 5.5, 4.6], "600 K": [4.1, 4.1, 4.1, 3.6], "900 K": [3.3, 3.3, 3.3, 3.0]}, "highest_power_factor_over_relaxation_time_1e10_W_per_m_K2_s": {"300 K": 34, "600 K": 55, "900 K": 70}, "doping_at_that_power_factor_per_cm3": {"300 K": 5e+20, "600 K": 9e+20, "900 K": 1e+21}, "seebeck_coefficient_at_that_power_factor_microvolt_per_K": {"300 K": 174, "600 K": 181, "900 K": 192}, "gap_of_these_bands_eV": 4.27}, "structure": {"cell": {"a": 8.053}, "sites": [["Ge", "4a", 0, 0, 0], ["Ge", "4b", 0.5, 0.5, 0.5], ["F", "24e", 0.2241, 0, 0]], "relaxed_in": "r²SCAN", "starting_structure": "a calculated one, made by putting other elements into a structure from the Materials Project or the Crystallography Open Database and relaxing it with the learned potential PET-OMat"}, "ground_state": {"method": "r²SCAN", "program": "dft", "energy_above_hull_meV_per_atom": 34, "magnetic_order": "none"}, "notes_on_the_results": {"notes": ["The bands have a gap of 4.27 eV, against a gap of 4.28 eV without spin–orbit coupling.", "Within 0.3 eV of their top, the valence bands have maxima at X (3 valleys). Valleys with a barrier of under 15 meV between them count as one.", "The highest power factor is sought among the dopings of 10¹⁷ to 10²¹ per cm³ that give the coefficient the carriers' own sign, and leave the Fermi level within 0.5 eV of the gap. At 900 K it is still rising at one of those limits.", "The remaining notes are on the crystal's structure and ground state.", "Only estimates put some other structures of this formula higher, so one may still be lower. They rest partly on a stored DFT result in the DFT code's r²SCAN+rVV10, shifted by a fit to the scale of the DFT code's r²SCAN, and partly on a structure that a learned potential relaxed, and DFT didn't."]}, "run_times": {"this_property": ["r²SCAN+SOC single point with band energies (8 atoms, 4×4×4 k-mesh, bands at 20 k-points): 11 s on 4 vCPUs (AMD EPYC).", "r²SCAN+SOC single point with band energies, 2 runs (8 atoms, 4×4×4 k-mesh): 9 s (bands at 95 k-points) and 12 s (bands at 84 k-points) on 16 vCPUs (AMD EPYC).", "BoltzTraP2, band interpolation and Boltzmann transport (8 atoms, 2 bands, 159 irreducible k-points): 6 s on 4 vCPUs (Intel Xeon).", "BoltzTraP2, band interpolation and search for valleys (8 atoms, 2 bands, 159 irreducible k-points): 4 s on 4 vCPUs (Intel Xeon).", "Together these used 7.0 vCPU-minutes."]}}